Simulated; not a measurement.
{"formula": "Sr2AuAl", "space_group": "R3m", "property": "one free layer's structure and bands, and the energy to peel it off the crystal", "method": {"name": "r²SCAN+rVV10", "program": "dft", "known_error": "In our tests its exfoliation energies lay within the wide scatter of measurements for three crystals and 35% under the one measurement for a fourth, and of gapless layers only graphene has been compared, whose work function it put 0.3 eV too low."}, "notes": ["The layer's values leave out spin–orbit coupling.", "The layer was relaxed with about 14 Å of vacuum between its images, keeping its symmetry, and wasn't tested for distortions or unstable vibrations. Its cell is converged to about 0.3% by its stress, with any steps made between relaxations in fixed cells.", "The space group and the ground state are the bulk crystal's, as are the sizes of the errors in the later notes, though their warnings about the method hold for the layer too."], "caution": "Some of these results are doubtful; see the notes after them.", "values": {"exfoliation_energy_meV_per_Å2": 36.3, "exfoliation_energy_meV_per_atom": 160, "layer_band_gap_eV": 0.0, "layer_states_at_fermi_level_per_eV_per_atom": 0.37, "layer_work_function_eV": 2.63, "layer_magnetic_order": null, "layer_thickness_between_outermost_nuclei_Å": 3.97, "layer_strain_when_freed_percent": 1.0, "layer_spacing_in_the_crystal_Å": 7.96, "shortest_contact_between_layers_Å": 4.61}, "structure": {"free_layer": {"layer_group_in_its_standard_setting": "p-6m2", "cell": {"a": 4.557, "b": 4.557, "gamma": 120.0}, "columns": ["element", "x", "y", "height_Å"], "atoms": [["Sr", 0.0, 0.0, -1.986], ["Sr", 0.0, 0.0, 1.986], ["Au", 0.3333, 0.6667, 0.0], ["Al", 0.6667, 0.3333, 0.0]], "relaxed_in": "r²SCAN+rVV10"}, "bulk_crystal": {"cell": {"a": 4.514, "c": 23.872}, "sites": [["Sr", "3a", 0, 0, 0], ["Sr", "3a", 0, 0, 0.174], ["Au", "3a", 0, 0, 0.4198], ["Al", "3a", 0, 0, 0.7538]], "relaxed_in": "r²SCAN+rVV10", "starting_structure": "a calculated one from the Alexandria database"}}, "ground_state": {"method": "r²SCAN+rVV10", "program": "dft", "energy_above_hull_meV_per_atom": 44, "magnetic_order": "ferromagnetic", "kind_of_order_is_decided_in_this_method": false}, "notes_on_the_results": {"notes": ["Those differ slightly, which adds to the error of any difference between the runs, and can by itself fail a check.", "The crystal's moments died in the free layer, and its values are without them. But its runs passed through a lower state on the way, so it may well be magnetic, and no order is given.", "The shortest contact between the crystal's layers is Sr–Sr, which may be partly a chemical bond, unlike those in the van der Waals crystals of our tests.", "The remaining notes are on the crystal's structure and ground state.", "The magnetic order is undecided, since no order with opposed spins was tried. DFT often gives a metal weak moments that the real one lacks, so this one's may not be real."]}, "run_times": {"this_property": ["r²SCAN+rVV10 single point, 2 runs (4 atoms, 1,296 k-points, spin-polarised): 59 s to 1.8 min each on 16 vCPUs (AMD EPYC).", "r²SCAN+rVV10 single point, 4 runs (4 atoms, 144 k-points, cell with vacuum): from 19 s to 86 s (spin-polarised) on 4 vCPUs, summing to 4.3 min.", "r²SCAN+rVV10 relaxation in a fixed cell, 3 runs (4 atoms, 144 k-points, cell with vacuum): from 55 s (3 steps) to 78 s (4 steps) on 4 vCPUs (Intel Xeon), summing to 3.2 min.", "r²SCAN+rVV10 single point with band energies (4 atoms, 144 k-points, bands at 90 k-points, cell with vacuum): 49 s on 4 vCPUs (Intel Xeon).", "Together these used 77 vCPU-minutes."]}}